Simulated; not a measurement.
{"film": "amorphous In–Ga–Zn oxide (In:Ga:Zn = 1:3:2)", "defect": "one Cl in place of an O", "series": "Cl atoms in place of O in amorphous In–Ga–Zn oxide (In:Ga:Zn = 1:3:2), from site to site", "method": "Plane-wave PAW DFT in our DFT code, at the one k-point (¼, ¼, ¼) and at the film's own fixed lattice. r²SCAN found the structures, with the middle of a smooth cutoff at 330 eV in the searches and then at 540 eV. HSE06, DD-PBE0 and HISS are single points at those structures, at 510 eV. DD-PBE0 has 1/ε∞ = 0.294 of exact exchange, by the film's calculated ε∞, and HISS is a double range-separated hybrid. An even number of electrons was relaxed without spin, and then tested for a lower magnetic state in r²SCAN, but not in the hybrids. \"HSE06, relaxed\" is no single point, but has each structure converged again in HSE06. At each charge DFT relaxed starting structures about the site. Where a first round of those gave a form of the wanted sort, with an even number of electrons, a learned potential proposed more. The lowest form of that sort was taken, which needn't be the lowest in the cell. Where hops were searched, it then settled, step by step, into any lower minimum that it reaches with its charge kept, either over less than 0.2 eV or, if that minimum is no hop away, by a way no higher than its lowest hop. The film wasn't annealed about it. At +1 it's the ion Cl⁻ at the chosen O's site, or within 2.5 Å of it. At −1, r²SCAN searched for a form that traps two further electrons on metals, of which one lies within 4.2 Å of that site or of the ion. Where there is none, or the level (+1/−1) lies over the conduction edge, it's a shallow donor as far as this search shows, and any such trap is at most metastable. Its starts had the ion at or beside its site, so that form and level are for an ion that has had no time to diffuse away. Parting into a neutral vacancy and a distant ion is often lower, and is estimated apart, where both were calculated. That adds the vacancy's formation energy to that of the added ion that is its cell's lowest in r²SCAN, with no interaction or barrier. Charge 0 wasn't searched, since all three traps of one electron that we tested gave it to the band in a larger cell. A formation energy has the Fermi level at the same method's conduction edge, counts Cl from ½Cl₂ and O from ½O₂ at rest, and has Kumagai and Oba's correction for a charge's images. A level (q/q′) is the Fermi level at which those charges' lowest forms tie. Unless they say otherwise, levels are counted from the same method's conduction edge in the perfect cell, with its atoms at rest, so a positive one is in the band. The valence edge is that cell's highest filled level, and a level under it means that the holes would rather be in the band. Two charges' forms may lie at different places, and what is calculated from both then includes the energy of that move. The edges are from a 2×2×2 mesh through Γ. Electrons that spread over more than a quarter of the atoms are the band's, and give no value. Atoms' charges and spins, lengths and harmonic wavenumbers are r²SCAN's, the last with all but the defect's own atoms held. A free energy adds the ideal gases, those atoms' modes and an O₂'s spin states, less the chosen O's three modes for each O of the film that those atoms include or replace, and no other change in the film's vibrations or edges. To see whether the glass itself had relaxed, each of r²SCAN's forms was undone and relaxed, which can miss a gain. A form one hop away wasn't, and may include one. It's the end of a hop that was recorded, and others may end lower. In, Ga and Zn count as bonded to O, F or N within 2.65, 2.35 and 2.5 Å, and to Cl within 0.35 more. Two anions are bonded within 2.1 Å, or 2.3 with Cl. A metal's count of O leaves out an added O₂. Its bond to O is broken or made if it passes that length by 0.15 Å on both sides. Coordinates are in Å from the middle of the defect's anions, or from the O that has most of a lone hole, as are a form's distances to the chosen site and to other forms. The film's change leaves out any atom that is added or taken out, with its bonds.", "film's_making": "The film is modelled by 8 cubic, periodic and stoichiometric cells of 168 atoms, with no surface and no hydrogen of their own. A learned potential cooled each from a melt, at 10 K/ps from 1,900 to 700 K, at no pressure. r²SCAN relaxed the cells to zero pressure, though a cube keeps a shear stress of about 1 GPa, and aged them: it put a vacancy (neutral, and +2) or a proton at each O, or a hydride beside each metal atom, relaxed, undid that and relaxed again, and kept any form that was over 0.04 eV lower with no O–O or metal–metal bond. A wider search can still find lower ones. A sputtered or ALD film isn't made so, and its structure may differ.", "known_errors": "At 30 sites of ten such defects in three compositions, r²SCAN's search was repeated with up to twice the starts and other random shakes. Of their 55 forms, 51 kept their energy within 0.05 eV. The other four differed by 0.3 to 0.5 eV (20 to 35% of r²SCAN's mean gap), two each way, so a search can miss a lower form. The two that fell were among the five traps beside F or Cl, so the level (+1/−1) may well be too high, there by 0.15 eV. In cells four times as large, relaxed again in r²SCAN at the lower cutoff and with no new search, 55 formation energies moved by 0.13 eV, and 39 levels by 0.12 (root mean squares; both about 9% of that gap). Those of charged added O, of two holes and of two trapped electrons moved by up to 0.5. At the same structures, 16 r²SCAN levels differed in VASP by 0.04 eV, and 47 formation energies by 0.08 (root mean squares; 3 and 6% of that gap). At 15 sites this defect's formation energy at +1 was higher there, by 0.13 eV (9%) on average, for a reason that we haven't traced. From each method's conduction edge, 27 two-electron levels of added O, and of N, F or Cl in an O's place, lay on average 0.60 eV higher in r²SCAN than in the RPA with G₀W₀'s edge, and 0.42 higher in HSE06 (20 and 14% of G₀W₀'s gap). DD-PBE0's and HISS's differed from the RPA's by 2 and 4% of it (root mean squares).", "lab_check": "No energy or level of this defect in an amorphous film was compared with a measurement, so those and their trends with composition are unchecked. In crystals, the enthalpies of making ZnCl₂, GaCl₃ and InCl₃ from their metals' oxides and Cl₂, with O₂ given off, were compared with measured ones, at 298 K and with r²SCAN's harmonic modes. HSE06's were 0.06 eV off for each Cl (a root mean square; 25% of these small enthalpies), within our bar of 0.2 eV, r²SCAN's 28%, DD-PBE0's 24% and HISS's 9%. HSE06's changes between metals were off by 12% of the measured changes, within our bar of 50%. None has dispersion, which would lower these open crystals, so errors may cancel there. HSE06's gap of amorphous InGaZnO₄ is 21% under measured ones, and DD-PBE0's and HISS's are 8 to 9% over.", "cell": {"atoms": "In12 Ga36 Zn24 O96", "side_Å": 12.81, "film's_density_g/cm³": 5.48}, "site": "cell 2, site 85 (GaZn3), an O that was chosen at random, apart from its cell's others", "that_O_in_the_perfect_film": {"its_metals_(and_how_many_O_each_has)": "Ga at 1.82 Å (4 O), Zn at 1.99 Å (5 O), Zn at 2.00 Å (5 O), Zn at 2.02 Å (6 O)", "Bader_charge_e": -1.3, "electron's_potential_energy_over_the_mean_at_O_eV": 0.39, "atoms_within_3.5_Å_of_it_xyz": "O 0.00 0.00 0.00; Ga -0.69 1.33 -1.04; Zn 1.41 0.44 1.34; Zn -1.41 -1.12 0.86; Zn 1.35 -0.68 -1.35; O 0.32 -1.50 2.25; O 0.83 1.45 -2.16; O -2.68 0.23 0.62; O 2.80 0.34 -0.28; O -0.33 -1.45 -2.52; O -0.89 2.84 0.05; O -0.85 -2.86 0.09; O 0.66 2.03 2.15; O 2.04 -2.25 -0.17; Ga 0.78 -2.80 1.03; O -2.32 0.98 -1.99"}, "cell's_gap_eV": {"r²SCAN": 1.63, "HSE06": 2.78, "DD-PBE0": 3.92, "HISS": 3.7, "HSE06, relaxed": 2.83}, "calculated_static_permittivity_in_the_correction": 11.3, "charges": [{"charge": "+1", "starting_structures": "26", "it_is": "a chloride ion", "its_anions": [{"atom": "Cl", "its_metals_(and_how_many_O_each_has)": "Ga at 2.24 Å (3 O), Zn at 2.56 Å (4 O), Zn at 2.76 Å (5 O)", "Bader_charge_e": -0.65}], "from_the_chosen_site_Å": 0.87, "film's_change": {"furthest_move": "Zn by 1.75 Å", "move_over_0.5_Å": "1 Zn, 6 O and 1 Ga", "bonds_broken": "1 In–O, 1 Ga–O and 3 Zn–O", "bonds_made": "1 In–O, 4 Ga–O and 2 Zn–O"}, "atoms_within_3.5_Å_xyz": "Cl 0.00 0.00 0.00; Ga -0.06 1.61 -1.55; Zn 2.22 0.42 1.20; Zn 2.00 -0.63 -1.80; O 1.37 -1.45 2.02; Zn -1.88 -2.17 0.96; O -0.11 3.03 -0.34; O -1.67 1.09 -2.35; O -2.97 -0.74 0.43; O 0.44 -1.32 -2.79; O 1.52 2.11 1.77; Ga 1.22 -2.83 0.80; O 1.53 1.47 -2.47; O -0.52 -3.26 0.19; O 1.91 -2.55 -0.90; O -1.56 -1.12 2.71; Ga -0.30 2.83 1.72; O -1.07 1.52 2.77; O 3.30 0.23 -0.60; Ga -3.28 0.28 -1.12", "its_own_atoms'_wavenumbers_cm⁻¹": [316, 187, 157], "formation_energy_eV": {"r²SCAN": 1.92, "HSE06": 2.4, "DD-PBE0": 2.91, "HISS": 3.08, "HSE06, relaxed": 2.43}, "of_which_the_images'_correction_in_r²SCAN_eV": 0.15, "to_add_for_a_free_energy_eV": {"against": "1 bar of Cl₂ and 0.2 bar of O₂"}}, {"charge": "−1", "starting_structures": "50, of which 31 shared their charge with a band, or had no bond to hold it", "it_is": "a chloride ion, with two electrons trapped near it", "its_anions": [{"atom": "Cl", "its_metals_(and_how_many_O_each_has)": "Ga at 2.27 Å (3 O), Zn at 2.62 Å (3 O), Zn at 2.65 Å (5 O)", "Bader_charge_e": -0.66}], "trapped_electrons": {"of_the_highest_filled_level": "Ga with 3 O has 21% (and gains 0.68 e), Ga with 3 O has 16% (and gains 0.52 e)", "closest_of_those_metals": "Ga–Ga at 2.59 Å, against 3.19 in the perfect film"}, "from_the_chosen_site_Å": 0.72, "film's_change": {"furthest_move": "O by 2.50 Å", "move_over_0.5_Å": "9 O, 3 Zn and 1 Ga", "bonds_broken": "2 Ga–O and 4 Zn–O", "bonds_made": "1 In–O, 6 Ga–O and 5 Zn–O"}, "atoms_within_3.5_Å_xyz": "Cl 0.00 0.00 0.00; Ga -0.32 1.53 -1.65; Zn 2.28 0.91 0.90; Zn 1.72 -0.68 -1.89; Zn -1.94 -2.16 0.81; O -2.96 -0.68 0.23; O 1.20 2.35 1.54; O -0.45 3.01 -0.53; Ga 1.50 -2.57 0.93; O 1.59 -2.57 -0.97; O 0.09 -1.32 -2.91; O 1.26 1.39 -2.59; O 3.13 0.22 -0.74; O -1.96 1.04 -2.42; O -1.37 1.54 2.60; O -1.72 -1.22 2.58; Ga -0.64 2.90 1.59", "its_own_atoms'_wavenumbers_cm⁻¹": [279, 183, 173], "trapped_electrons'_Kohn–Sham_level_from_the_conduction_edge_eV": {"r²SCAN": -1.12, "HSE06": -1.86, "DD-PBE0": -2.88, "HISS": -2.5, "HSE06, relaxed": -1.88}, "formation_energy_eV": {"r²SCAN": 2.91, "HSE06": 2.96, "DD-PBE0": 2.56, "HISS": 3.06, "HSE06, relaxed": 2.94}, "of_which_the_images'_correction_in_r²SCAN_eV": 0.06, "to_add_for_a_free_energy_eV": {"against": "1 bar of Cl₂ and 0.2 bar of O₂"}}], "between_the_charges'_forms_in_r²SCAN_Å": {"+1 and −1": 0.3}, "levels_from_the_conduction_edge_eV": {"(+1/−1)": {"r²SCAN": 0.5, "HSE06": 0.28, "DD-PBE0": -0.17, "HISS": -0.01, "HSE06, relaxed": 0.25}}, "stablest_of_these_charges_at_the_conduction_edge,_before_any_hop": {"r²SCAN": "+1", "HSE06": "+1", "DD-PBE0": "−1", "HISS": "−1", "HSE06, relaxed": "+1"}, "those_methods_agree_on_it": false, "formation_energy_of_this_site's_bare_vacancy,_before_any_settling_elsewhere,_by_charge_eV": {"+2": {"r²SCAN": 3.65, "HSE06": 4.02, "DD-PBE0": 5.08, "HISS": 5.21, "HSE06, relaxed": 4.07}, "0": {"r²SCAN": 3.8, "HSE06": 3.64, "DD-PBE0": 3.75, "HISS": 4.1, "HSE06, relaxed": 3.63}}, "energy_of_filling_it_from_½Cl₂,_with_electrons_at_the_conduction_edge_eV": {"from charge 0 to +1": {"r²SCAN": -1.88, "HSE06": -1.24, "DD-PBE0": -0.84, "HISS": -1.03, "HSE06, relaxed": -1.2}, "from charge +2 to +1": {"r²SCAN": -1.74, "HSE06": -1.62, "DD-PBE0": -2.18, "HISS": -2.14, "HSE06, relaxed": -1.64}}, "if_it_parts_into_that_vacancy_and_a_distant_ion": {"added_ions_compared_in_this_cell": 1, "formation_energy_of_the_lowest_at_−1_eV": {"r²SCAN": -1.52, "HSE06": -1.39, "DD-PBE0": -1.91, "HISS": -1.78, "HSE06, relaxed": -1.41}, "its_sum_with_the_neutral_vacancy's_eV": {"r²SCAN": 2.27, "HSE06": 2.25, "DD-PBE0": 1.84, "HISS": 2.32, "HSE06, relaxed": 2.23}, "that_sum_over_the_searched_form_at_−1_eV": {"r²SCAN": -0.63, "HSE06": -0.71, "DD-PBE0": -0.72, "HISS": -0.74, "HSE06, relaxed": -0.71}, "level_(+1/−1)_with_that_sum,_from_the_conduction_edge_eV": {"r²SCAN": 0.18, "HSE06": -0.08, "DD-PBE0": -0.54, "HISS": -0.38, "HSE06, relaxed": -0.1}}, "notes": ["At charge +1, this is the form into which it settled while its hops were searched, 0.21 eV under the first search's lowest in r²SCAN. ", "At charge −1, the film doesn't go back once the defect is undone, but in r²SCAN stays 0.84 eV over where it began.", "In r²SCAN, HSE06 and relaxed HSE06 it's a shallow donor here, unless the ion can leave its site behind, and this form at −1 is at most metastable."], "note_on_the_runs": "A run of rough relaxations has up to four, with the time of all and the steps of the longest.", "run_times": ["rough r²SCAN relaxations of a search, in our DFT code, 44 runs (168 atoms): 101 to 2,597 s each on 4 vCPUs (AMD EPYC, Intel Xeon).", "relaxations with a learned potential, and not DFT (168 atoms): 7 s on one shared H100.", "r²SCAN relaxation and single point, in our DFT code, 7 runs (168 atoms): 171 to 517 s each on 8 vCPUs (AMD EPYC, Intel Xeon).", "single points in HSE06, DD-PBE0, HISS, with the search for lower states, in our DFT code, 3 runs (168 atoms): 43 to 59 s each on one H100.", "HSE06 relaxation and single point, in our DFT code, 4 runs (168 atoms): 20 to 66 s each on one H100.", "r²SCAN force constants by finite differences, in our DFT code, 4 runs (168 atoms): 263 to 655 s each on 8 vCPUs (Intel Xeon).", "the molecule Cl₂ in each method, with its modes, in our DFT code (2 atoms): 507 s on 8 vCPUs (Intel Xeon).", "the molecule O₂ in each method, in our DFT code (2 atoms): 68 s on one H200.", "rough r²SCAN relaxations of a search, in our DFT code (168 atoms): 31 s on 8 vCPUs (AMD EPYC).", "single points in HSE06, DD-PBE0, HISS, with the search for lower states, in our DFT code (168 atoms): 41 s on one H200.", "single points in r²SCAN, HSE06, DD-PBE0, HISS, with the search for lower states, in our DFT code (168 atoms): 127 s on one H200.", "single points in HSE06, with the search for lower states, in our DFT code (168 atoms): 43 s on one H200."]}